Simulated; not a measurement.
{"formula": "CaMnTi2O6", "space_group": "P4_2mc", "property": "effective masses", "method": {"name": "r²SCAN+U without spin–orbit coupling or phonons, as the bare bands' conductivity masses, averaged over each edge's carriers at 300 K", "program": "The DFT code and BoltzTraP2 26.3.1"}, "notes": ["A carrier's mass is the harmonic mean over directions.", "The distance to the next band is the least at one k-point, among the states within 0.1 eV of the edge.", "The moments are held in their order, which a real crystal may have lost at 300 K. Another order, even of nearly the same energy, can halve or double a heavy mass.", "Values are capped at 50 mₑ. A heavier mass is only rough, and the interpolation's noise can make it far too light.", "These masses can depend strongly on the U, and with the same U two codes differed by a quarter in one of our tests. Real carriers in such a crystal may hop as small polarons, which are left out.", "The remaining notes are on the crystal's structure and ground state.", "The measured crystal that matches it was made under high pressure, and may be only metastable at normal pressure.", "In our tests on oxides of divalent Mn or Ni, the gap in r²SCAN with a U was mostly too narrow, by up to 1.8 eV.", "r²SCAN+U can choose the wrong magnetic order, or give one to a crystal that really has none."], "caution": "Some of these results are doubtful; see the notes after them.", "values": {"electron_mass_mₑ": 1.0, "electron_masses_by_direction_mₑ": {"in the ab plane": 0.71, "along c": 8.1}, "electron_density_of_states_mass_mₑ": 1.4, "effective_density_of_conduction_states_at_300_K_per_cm3": 4.1e+19, "conduction_bottom_at": "Γ", "distance_to_the_next_conduction_band_of_its_spin_eV": 0.05, "hole_mass_mₑ": 3.9, "hole_masses_by_direction_mₑ": {"in the ab plane": 2.7, "along c": "over 50"}, "hole_density_of_states_mass_mₑ": 4.1, "effective_density_of_valence_states_at_300_K_per_cm3": 2.1e+20, "valence_top_at": "A", "distance_to_the_next_valence_band_of_its_spin_eV": 0.49}, "structure": {"cell": {"a": 7.526, "c": 7.628}, "sites": [["Ca", "2a", 0, 0, 0], ["Ca", "2b", 0.5, 0.5, 0.0525], ["Mn", "2c", 0, 0.5, 0.0225], ["Mn", "2c", 0, 0.5, 0.5809], ["Ti", "8f", 0.245, 0.2574, 0.285], ["O", "4d", 0.1943, 0, 0.7371], ["O", "4d", 0.2977, 0, 0.3314], ["O", "4e", 0.2093, 0.5, 0.2023], ["O", "4e", 0.3052, 0.5, 0.8063], ["O", "8f", 0.1975, 0.3026, 0.5208]], "relaxed_in": "r²SCAN+U (U = 1.7 eV on Mn and 1.4 eV on Ti)", "starting_structure": "a measured one from the Crystallography Open Database"}, "ground_state": {"method": "r²SCAN+U", "program": "dft", "energy_above_hull_meV_per_atom": 14, "magnetic_order": "antiferromagnetic"}, "notes_on_the_results": {"notes": ["Holes, whose edge lies at A: 2.68 mₑ in the ab plane and 52 along c, with a harmonic mean of 3.91. Their density-of-states mass, with all bands and valleys, is 4.15 mₑ. At the edge's own wavevector, the next band of its spin lies 0.56 eV lower. Among the states within 0.1 eV of the edge, that vertical distance falls to about 0.49 eV."], "on_the_method": {"known_error": "We have no test on magnets or on bands as narrow as its holes', whose masses depend strongly on the functional and the U, and whose real carriers often hop as small polarons."}}, "run_times": {"this_property": ["r²SCAN+U single point with band energies, 5 runs (40 atoms, 5×5×5 k-mesh, spin-polarised): from 1.8 min (bands at 35 k-points) to 6.5 min (bands at 235 k-points) on 16 vCPUs (AMD EPYC), summing to 25 min.", "BoltzTraP2, band interpolation and Boltzmann transport (40 atoms, 14 bands, 422 irreducible k-points): 7 s on 4 vCPUs (AMD EPYC).", "Together these used 6.6 vCPU-hours."]}}